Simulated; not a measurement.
{"formula": "YPtSb", "space_group": "F-43m", "property": "surface energy and band edges", "of": {"face": "(1 0 0)", "termination": "half a plane of Pt, with YSb at 1.65 Å beneath it as cut"}, "method": {"name": "r²SCAN on a slab, with HSE06 for the band edges that are marked so", "program": "dft", "known_error": "In our tests on ten faces, ionisation energies were on average 0.4 eV off in HSE06 and 0.8 in r²SCAN, and up to 1.1 and 1.7 too low (MgO), and seven faces' affinities 0.3 and 0.4 eV off on average, and up to 0.9 and 1.2; the surface energy is untested."}, "notes": ["The band edges given are the crystal's own.", "The surface stress is rough: in our test on one face of a metal, it went from 0.8 to 1.9 N/m with the mesh and the thickness.", "The cut leaves half of one plane on each side, and a face that ends in a whole plane can have very different values.", "The cut breaks 9.2 Pt–Sb (2.85 Å), 9.2 Y–Pt (2.85 Å) and 9.2 Y–Sb (3.29 Å) bonds per nm², for the two new faces together.", "The slab is bare and stoichiometric. A learned potential (PET-OMat) chose its cut and starting positions, from which r²SCAN relaxed it, with its middle held. A reconstruction may have been missed.", "The remaining notes are on the crystal's structure and ground state.", "The ground state's two gaps alone don't show whether spin–orbit coupling has inverted the bands.", "With spin–orbit coupling a gap in r²SCAN is usually too narrow, unless the bands are inverted, so it needn't be nearer the real one than the gap without."], "caution": "Some of these results are doubtful; see the notes after them.", "structure": {"cell": {"a": 6.585}, "sites": [["Y", "4a", 0, 0, 0], ["Pt", "4c", 0.25, 0.25, 0.25], ["Sb", "4b", 0.5, 0.5, 0.5]], "relaxed_in": "r²SCAN", "starting_structure": "a measured one from the Crystallography Open Database", "slab": {"atoms": 42, "thickness_A": 23.0, "surface_cell": {"a": 6.58, "b": 6.58, "gamma": 90.0}}}, "values": {"surface_energy_J_per_m2": 1.2, "ionisation_energy_eV": 3.89, "electron_affinity_eV": 3.43, "ionisation_energy_hse06_eV": 3.89, "electron_affinity_hse06_eV": 3.1, "work_function_eV": 3.73, "gap_at_face_eV": 0.0, "tensile_surface_stress_averaged_over_directions_N_per_m": 0.2, "outer_atoms_move_out_from_slab_middle_A": {"Pt": -0.57}}, "ground_state": {"method": "r²SCAN", "program": "dft", "energy_above_hull_meV_per_atom": 0, "magnetic_order": "none"}, "notes_on_the_results": {"notes": ["The face has states of its own at the Fermi level. Moments or a larger reconstruction could open a gap and lower the energy.", "HSE06 was run on a mesh that is coarse for a slab with no gap, so its band edges are less sure.", "The values leave out spin–orbit coupling, which takes the crystal's gap from 0.46 to 0.25 eV, and can move both band edges. If it inverts the bands, the real face may have states that cross the gap.", "Another cut of this face gives 1.27 J/m², as the mean of its two sides.", "The remaining notes are on the crystal's structure and ground state.", "Without spin–orbit coupling, a narrow gap in r²SCAN of a compound of Sb, Te, Hg or Tl can be too wide as well as too narrow."]}, "run_times": {"this_property": ["The learned potential PET-OMat, first guess at the structure, which DFT may not use (3 atoms): 8 s on 4 vCPUs (AMD EPYC).", "The learned potential PET-OMat, screening and relaxations of candidate slabs, 4 runs (at most 128 atoms): from 22 s (1 face) to 65 s (8 faces) on 16 vCPUs (AMD EPYC), summing to 2.5 min.", "r²SCAN relaxation in a fixed cell, 13 runs (cell with vacuum): from 14 s (15 atoms, 25 k-points, 5 steps) to 2.2 min (66 atoms, 9 k-points, 4 steps) on 16 vCPUs (AMD EPYC), summing to 12 min.", "r²SCAN single point, 17 runs: from 24 s (48 atoms, 4 k-points, cell with vacuum) to 4.3 min (66 atoms, 42 k-points, cell with vacuum) on 16 vCPUs (AMD EPYC), summing to 24 min.", "r²SCAN single point, 16 runs: from 9 s (3 atoms, 441 k-points) to 90 s (3 atoms, 3,024 k-points) on 4 vCPUs (AMD EPYC), summing to 11 min.", "r²SCAN single point with band energies, 4 runs (cell with vacuum): from 47 s (21 atoms, 49 k-points, bands at 28 k-points) to 4.7 min (66 atoms, 16 k-points, bands at 17 k-points) on 16 vCPUs (AMD EPYC), summing to 8.9 min.", "r²SCAN single point with band energies, 2 runs (3 atoms, bands at 1 k-point): 4 s (7×7×7 k-mesh) and 6 s (6×6×6 k-mesh) on 4 vCPUs (AMD EPYC).", "HSE06 single point (3 atoms, 6×6×6 k-mesh): 8 s on 16 vCPUs (AMD EPYC).", "HSE06 single point, 4 runs (cell with vacuum): from 5.0 min (15 atoms, 16 k-points) to 50 min (30 atoms, 16 k-points) on 16 vCPUs (AMD EPYC), summing to 99 min.", "HSE06 single point (48 atoms, 4 k-points, cell with vacuum): 31 min on 32 vCPUs (AMD EPYC).", "Together these used 56 vCPU-hours.", "These runs were for 6 cuts of its faces together."]}}